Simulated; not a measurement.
{"formula": "BaPtSn2", "space_group": "Cmcm", "property": "orbital make-up of the electronic states", "method": {"name": "r²SCAN, with Löwdin's projections of the states", "program": "our DFT code", "known_error": "In our tests on 61 crystals, our DFT code and VASP agreed within 0.05 eV on a centre and 1 point on a share nine times in ten, but another choice of orbitals often changes a share by 10 to 60% of itself, and typically moves a centre by 0.1 eV, or by 0.3 for an early metal's d and 0.7 for a metal's p."}, "notes": ["Our DFT code projects the states on free atoms' orbitals, made orthogonal by Löwdin's method, and our own script averages over energy, so counts and shares are approximate.", "A shell's centre is the mean energy of the middle 80% of its filled states, over all its element's atoms, and its marks are the means around their 10% and 90% points. Its count includes its share of the bonds, so a formally empty shell has one too.", "Energies are from the Fermi level, and states are counted down to −12 eV, or −17 for Ba 5p, Sn 5s and Sn 5p. A shell may have gaps between its marks, so its centre is a mean and needn't be a level. Weight in a distant band can pull a mark far out, and the centre too.", "Densities of states are of both spins, and are converged to about 5%, except beside narrow peaks and in dips. Those at the Fermi level are averaged over about 0.1 eV, so beside a steep edge they take in its tail.", "The rest of the states lies in shells that aren't named, such as most elements' outer s, or in no orbital, as between the atoms. Most metals' empty p shells aren't projected on, so their neighbours' counts and shares take in part of that weight.", "The empty d shell of Ba is projected on for the shares, and not for the counts.", "The d shell of Ba is wide enough to take in part of the neighbours' states, so its weight at the Fermi level can be too high.", "These states are calculated without spin–orbit coupling, which would split Ba 5p, Pt 5d and Sn 5p."], "values": {"filled_shells": {"Ba 5p": {"electrons_per_atom": 6.0, "centre_eV": -14.1, "lower_mark_eV": -14.4, "upper_mark_eV": -13.7}, "Pt 5d": {"electrons_per_atom": 9.1, "centre_eV": -3.49, "lower_mark_eV": -5.1, "upper_mark_eV": -1.9}, "Sn 5s": {"electrons_per_atom": 1.6, "centre_eV": -7.29, "lower_mark_eV": -9.8, "upper_mark_eV": -2.3}, "Sn 5p": {"electrons_per_atom": 3.0, "centre_eV": -2.91, "lower_mark_eV": -7.1, "upper_mark_eV": -0.6}}, "states_at_the_fermi_level_per_eV_per_atom": 0.37, "mean_states_per_eV_per_atom_in_ranges_from_the_fermi_level": {"−1.5 to 0 eV": 0.48, "−0.3 to 0 eV": 0.39, "0 to 0.3 eV": 0.32, "0 to 1.5 eV": 0.35}, "shares_at_the_fermi_level_percent": {"Sn 5p": 50, "Ba 5d": 23, "Pt 5d": 14, "Sn 5s": 5, "the rest": 7}, "states_at_the_fermi_level_per_eV_per_atom_of_its_element": {"Ba 5d": 0.34, "Pt 5d": 0.21, "Sn 5s": 0.038, "Sn 5p": 0.37}}, "structure": {"cell": {"a": 4.422, "b": 12.927, "c": 7.716}, "sites": [["Ba", "4c", 0, 0.055, 0.25], ["Pt", "4c", 0, 0.7837, 0.25], ["Sn", "8f", 0, 0.3354, 0.0511]], "relaxed_in": "r²SCAN", "starting_structure": "a calculated one from the Alexandria database"}, "ground_state": {"method": "r²SCAN", "program": "our DFT code", "energy_above_hull_meV_per_atom": 0, "magnetic_order": "none"}, "notes_on_the_results": {"notes": ["Within 1.5 eV of the Fermi level the density of states, per eV and atom and averaged over about 0.1 eV, is highest (0.74) at the upper end of that range. Within 1.5 eV of the Fermi level it is lowest (0.24) at +0.90 eV."]}, "run_times": {"this_property": ["Our DFT code, r²SCAN single point with density of states, 2 runs (8 atoms, 405 k-points, 2,304-point k-mesh for the density of states): 35 to 38 s each on 16 vCPUs (AMD EPYC).", "Of these, the runs added for the analysis of the shells (methods run: r²SCAN) used 10 vCPU-minutes.", "Of these, the runs added for the analysis of the Fermi level (methods run: r²SCAN) used 9.3 vCPU-minutes.", "A calculation may also rest on runs that weren't added for it."]}}